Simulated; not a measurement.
{"formula": "MoSI", "space_group": "F-43m", "property": "refractive index and optical absorption", "method": {"name": "r²SCAN by independent particles, moved to HSE06's gap, without excitons, local fields, phonons or spin–orbit coupling", "program": "dft", "known_error": "In our tests on 54 crystals with direct gaps over 1.2 eV, it missed the refractive index measured below the gap by 3% on average, while Abbe numbers were about a quarter too high, and absorption near the edge was often only half the measured."}, "notes": ["If p, d or f levels of I form a band edge, spin–orbit coupling mixes them, which can brighten a weak or forbidden transition, though not one that parity forbids.", "The onsets share the error of HSE06's gap. We have no test on such crystals, and in our tests on other compounds of early transition metals HSE06 was usually wider than the measured gap, mostly an edge of absorption, by 0.4 to 1.0 eV."], "caution": "Some of these results are doubtful; see the notes after them.", "structure": {"cell": {"a": 10.471}, "sites": [["Mo", "16e", 0.0939, 0.0939, 0.0939], ["S", "16e", 0.8738, 0.8738, 0.8738], ["I", "16e", 0.3736, 0.3736, 0.3736]], "relaxed_in": "r²SCAN", "starting_structure": "a calculated one from the Materials Project"}, "values": {"refractive_index_at_long_wavelengths": 3.02, "electronic_permittivity": 9.1, "refractive_index_at_589_nm": 3.54, "abbe_number": null, "onset_of_direct_absorption_at_1_per_μm_eV": 2.12, "onset_above_band_gap_eV": 0.41, "onset_of_direct_absorption_at_10_per_μm_eV": 2.45, "direct_absorption_at_589_nm_per_μm": 0.76, "efficiency_of_an_ideal_solar_cell_0.5_μm_thick_by_direct_absorption_percent": 16.3}, "ground_state": {"method": "r²SCAN", "program": "dft", "energy_above_hull_meV_per_atom": 0, "magnetic_order": "none"}, "notes_on_the_results": {"notes": ["Every transition is moved up by 0.68 eV, which makes the least direct gap 1.89 eV, as in HSE06. The band gap in HSE06 is 1.71 eV, and without phonons nothing is absorbed between the two.", "The transition across r²SCAN's least direct gap, at X, is forbidden or nearly so: its Kane energy 2|p|²/m is under 0.01 eV. The first transition at that point whose mean Kane energy is 1 eV or more lies 2.12 eV higher.", "Up to 9 eV, the mean ε₂, smoothed by 0.1 eV, has peaks of 6.1 at 2.9 eV, 12 at 3.4 eV, 12 at 4.5 eV and 9.1 at 6.0 eV.", "Light of 589 nm lies above the direct gap, so the index there is the real part of a complex one, which we haven't tested and which can change fast with the wavelength. The index rises by 0.4116 from 656 to 486 nm, for an Abbe number of 6.2, which doesn't count, since the crystal absorbs at or near those wavelengths.", "Sunlight (AM1.5G) offers 22.3 mA/cm² above the band gap of 1.71 eV, of which a film 500 nm thick on a mirror, with no reflection at its front, absorbs 12.7 by direct transitions. With only the radiative loss of a perfect absorber with that gap, a film's efficiency would be 16.3%.", "Spin–orbit coupling, which is left out, narrows the least direct gap by 0.06 eV, and may move the onsets by as much.", "The remaining notes are on the crystal's structure and ground state.", "At its size, the gap in r²SCAN is typically 20 to 40% too narrow, by our tests, and can be under half the real one."]}, "run_times": {"this_property": ["HSE06 single point (12 atoms, 4×4×4 k-mesh): 37 s on 16 vCPUs (Intel Xeon).", "r²SCAN single point with independent-particle optics (12 atoms, 4×4×4 k-mesh, 148 bands, k·p interpolation between the k-points): 20 s on 4 vCPUs (AMD EPYC).", "r²SCAN single point with independent-particle optics (12 atoms, 4×4×4 k-mesh, 1 k-point for the optics, 39 empty bands): 10 s on 4 vCPUs (AMD EPYC).", "Together these used 12 vCPU-minutes."]}}